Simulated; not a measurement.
{"formula": "CaSc3Se4", "space_group": "Cmmm", "property": "orbital make-up of the electronic states", "method": {"name": "r²SCAN, with Löwdin's projections of the states", "program": "our DFT code", "known_error": "In our tests on 61 crystals, our DFT code and VASP agreed within 0.05 eV on a centre and 1 point on a share nine times in ten, but another choice of orbitals often changes a share by 10 to 60% of itself, and typically moves a centre by 0.1 eV, or by 0.3 for an early metal's d and 0.7 for a metal's p."}, "notes": ["Our DFT code projects the states on free atoms' orbitals, made orthogonal by Löwdin's method, and our own script averages over energy, so counts and shares are approximate.", "A shell's centre is the mean energy of the middle 80% of its filled states, over all its element's atoms, and its marks are the means around their 10% and 90% points. Its count includes its share of the bonds, so a formally empty shell has one too.", "Energies are from the Fermi level, and states are counted down to −17 eV. A shell may have gaps between its marks, so its centre is a mean and needn't be a level. Weight in a distant band can pull a mark far out, and the centre too.", "Densities of states are of both spins, and are converged to about 5%, except beside narrow peaks and in dips. Those at the Fermi level are averaged over about 0.1 eV, so beside a steep edge they take in its tail.", "The rest of the states lies in shells that aren't named, such as most elements' outer s, or in no orbital, as between the atoms. Most metals' empty p shells aren't projected on, so their neighbours' counts and shares take in part of that weight.", "The empty d shell of Ca is projected on for the shares, and not for the counts.", "The d shells of Ca and Sc are wide enough to take in part of the neighbours' states, so their weight in the filled states and at the Fermi level can be too high.", "These states are calculated without spin–orbit coupling, which would split Se 4p."], "values": {"filled_shells": {"Sc 3d": {"electrons_per_atom": 1.9, "centre_eV": -3.18, "lower_mark_eV": null, "upper_mark_eV": -0.2}, "Se 4p": {"electrons_per_atom": 4.9, "centre_eV": -5.05, "lower_mark_eV": -6.4, "upper_mark_eV": -4.0}}, "states_at_the_fermi_level_per_eV_per_atom": 0.59, "mean_states_per_eV_per_atom_in_ranges_from_the_fermi_level": {"−1.5 to 0 eV": 0.25, "−0.3 to 0 eV": 0.46, "0 to 0.3 eV": 0.63, "0 to 1.5 eV": 1.28}, "shares_at_the_fermi_level_percent": {"Sc 3d": 83, "Ca 3d": 6, "Se 4p": 5, "the rest": 6}, "states_at_the_fermi_level_per_eV_per_atom_of_its_element": {"Ca 3d": 0.27, "Sc 3d": 1.3, "Se 4p": 0.062}}, "structure": {"cell": {"a": 7.892, "b": 11.125, "c": 3.922}, "sites": [["Ca", "2a", 0, 0, 0], ["Sc", "2b", 0.5, 0, 0], ["Sc", "4f", 0.25, 0.25, 0.5], ["Se", "4h", 0.2608, 0, 0.5], ["Se", "4i", 0, 0.2552, 0]], "relaxed_in": "r²SCAN", "starting_structure": "a calculated one from the Alexandria database"}, "ground_state": {"method": "r²SCAN", "program": "our DFT code", "energy_above_hull_meV_per_atom": 60, "magnetic_order": "none"}, "notes_on_the_results": {"notes": ["Part of Sc 3d lies far down, among the s bands, which pull its lower mark down to −8.8 eV, so that isn't given as a value.", "Within 1.5 eV of the Fermi level the density of states, per eV and atom and averaged over about 0.1 eV, is highest (2.36) at the upper end of that range. Within 1.5 eV of the Fermi level it is lowest (0.028) at the lower end of that range."]}, "run_times": {"this_property": ["Our DFT code, r²SCAN single point with density of states, 2 runs (8 atoms, 324 k-points, 1,700-point k-mesh for the density of states): 16 to 36 s each on 16 vCPUs.", "Of these, the runs added for the analysis of the shells (methods run: r²SCAN) used 9.6 vCPU-minutes.", "Of these, the runs added for the analysis of the Fermi level (methods run: r²SCAN) used 4.3 vCPU-minutes.", "A calculation may also rest on runs that weren't added for it."]}}